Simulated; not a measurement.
{"material": "amorphous SiO₂/largely crystalline HfO₂ with an oxide layer of 50% Nb and 50% Zr", "family": "dipole layers between amorphous silica and largely crystalline hafnia", "design": {"dopant": "Nb", "codopant": "Zr", "share": 50}, "added_cations_1e14_per_cm2": {"Nb": 3.63, "Zr": 3.63}, "method": "Learned potentials made this structure. NEP89 quenched the two films, and PET-MAD relaxed them, and then, with every mass set to 25 u, melted the middle of the stack at 5000 K, held it at 3200 K for 4.5 ps, cooled it to 1400 K in 9 ps and then to 100 K, and relaxed it. r²SCAN at 500 eV (PAW, Γ point, dipole correction) then relaxed it for up to 12 steps, towards 0.12 eV/Å. Atoms tagged 0 stayed where the potentials put them, and those tagged 2 moved as one body. The undoped stacks' and crystalline oxides' values were calculated beforehand in the DFT code, with the same PAW files. A threshold shift is the vacuum step of a blank, which is the same stack with a layer of HfO₂, less this stack's.", "check_against_measurements": "This method missed its check: for six elements, differences between mean shifts were 0.32 V off, where 0.25 was allowed and predicting no change gives 0.44. That supports a large change's direction, and not its size. The other quantities are unchecked. No measured shift was compared for Nb. No measured shift was compared for Zr.", "limits": "There is no silicon channel, gate metal or fixed charge, and the layer was put at the interface by hand. The potentials have no explicit long-range electrostatics. PET-MAD's energies favour large dipoles more than r²SCAN's do, so it probably exaggerates differences between layers. The slab's free faces can set its gap. The melt's height is fixed by an assumed volume for each oxide, which the added thickness mostly repeats.", "note": "This is one small glass. Its step scatters from glass to glass by 0.6 to 1.2 V, depending on the layer, so only the mean of many is a prediction. A state's shares are as the DFT code divides it among the atoms, and another division would give other shares.", "zero_of_the_shifts": "The blank only adds HfO₂ to HfO₂, which should shift nothing, yet its vacuum step lies 0.26 ± 0.05 V from that of the stack with no layer, for an unknown cause. So the zero of these shifts is unsure by about that much, and those from the blank were mostly more negative than the measured ones. This layer's mean shift is negative from the blank and positive from the stack with no layer, so the calculation doesn't show which way it moves a threshold.", "threshold_shift_of_all_cells_V": {"mean": -0.132, "standard_error": 0.067, "cells": 126, "mean_from_the_stack_with_no_layer": 0.133}, "r2SCAN": {"vacuum_step_hafnia_less_silica_eV": -2.24, "slab_gap_eV": 3.458, "highest_filled_state_shares": {"O": 0.95, "Si": 0.02, "Hf": 0.01, "Zr": 0.02, "Nb": 0.0}, "lowest_empty_state_shares": {"O": 0.31, "Si": 0.0, "Hf": 0.04, "Zr": 0.02, "Nb": 0.63}, "threshold_shift_V": 0.379, "largest_force_left_eV_per_angstrom": 0.073, "dopants": {"Nb": {"effective_coordination_number": 4.41, "oxygen_bond_angstrom": 1.9, "share_of_its_oxygens_on_Si": 0.06, "share_of_its_oxygens_on_Hf": 0.71}, "Zr": {"effective_coordination_number": 5.21, "oxygen_bond_angstrom": 2.083, "share_of_its_oxygens_on_Si": 0.16, "share_of_its_oxygens_on_Hf": 0.68}}, "Si_O_Si_bridges": 46, "oxygens_on_one_Si": 4, "O_O_bonds": 0}, "structure_from_the_learned_potentials": {"cell_angstrom": [10.5, 10.5, 29.0], "elements": "O O O O Si O Si O O O O O Si O O Si Si Si O Si Si O O O Si O Si O O Si O O O Si O O O O O Si Si O O Si O O O O O Si Si O O O O O O Si Si O Si O O O Si Si O O Si O O Si O Hf Hf O O O O O O O O O O O O Hf O O Hf Hf O O O Hf Hf O O Hf O Hf Hf O Hf Hf Hf Hf O O Hf O Hf O O O O O O O O O O Hf O O O O Hf Hf Hf Hf O O O O Hf O Hf O O Hf O O O Zr O Nb O O O O Zr Zr O Nb O O Nb O O Zr O O O O O O O Nb", "tags": "01001111001000010100011011110001001000001110110010001011111100011010110121211222221112211222122211121112112111222212111121112122211212222221211111111111111111111111111111", "positions_angstrom": [[7.958, 3.794, 7.387], [6.084, 8.398, 9.752], [5.118, 6.359, 5.087], [9.864, 5.05, 5.836], [2.948, 9.628, 9.269], [0.662, 3.218, 9.532], [3.354, 4.404, 10.669], [7.188, 7.859, 12.013], [9.252, 0.925, 7.538], [0.346, 1.408, 5.405], [4.584, 3.619, 11.363], [6.62, 9.999, 7.401], [1.799, 3.466, 8.349], [5.679, 4.941, 7.176], [5.818, 0.955, 5.228], [0.742, 8.155, 11.774], [1.825, 1.175, 6.083], [5.969, 8.68, 11.353], [1.164, 7.209, 6.294], [4.845, 2.131, 5.778], [5.746, 4.946, 5.543], [6.364, 3.667, 9.425], [6.834, 2.378, 11.576], [1.703, 10.051, 6.088], [0.657, 3.322, 11.184], [3.196, 8.51, 10.352], [7.797, 6.371, 11.664], [6.743, 5.129, 11.524], [5.318, 7.782, 7.416], [0.31, 5.913, 6.868], [3.46, 8.271, 5.742], [1.995, 4.213, 11.508], [8.858, 8.914, 8.567], [5.643, 9.071, 8.35], [4.709, 8.008, 12.213], [2.117, 8.838, 8.167], [7.311, 4.863, 5.078], [4.976, 3.59, 5.027], [1.847, 2.175, 7.371], [2.095, 8.552, 6.568], [9.462, 7.487, 9.224], [1.16, 9.716, 11.822], [5.961, 10.297, 11.438], [9.296, 1.217, 5.909], [7.761, 0.628, 9.755], [3.173, 3.847, 9.133], [4.357, 10.012, 8.668], [9.771, 6.56, 7.893], [8.482, 6.6, 10.193], [6.4, 3.652, 7.86], [5.002, 7.804, 5.816], [8.697, 2.614, 5.333], [0.213, 7.8, 10.25], [8.28, 0.032, 5.359], [10.252, 0.23, 9.849], [8.208, 0.411, 12.487], [3.79, 5.97, 10.691], [9.002, 0.033, 8.873], [7.222, 0.837, 11.271], [2.034, 7.234, 12.196], [6.719, 10.214, 5.764], [3.318, 1.574, 5.505], [5.481, 2.404, 7.289], [0.934, 1.796, 11.69], [0.995, 0.461, 10.828], [8.514, 4.124, 5.89], [2.298, 0.468, 9.846], [6.064, 8.851, 5.139], [6.152, 3.723, 11.003], [3.093, 7.79, 17.065], [1.253, 4.799, 7.6], [3.425, 7.359, 11.409], [6.35, 2.407, 22.15], [1.846, 9.3, 19.978], [7.814, 2.405, 23.542], [10.02, 0.528, 16.462], [2.793, 4.573, 18.865], [1.097, 5.907, 22.153], [1.097, 9.412, 22.149], [1.1, 2.41, 22.159], [9.072, 9.42, 21.952], [3.861, 7.661, 23.908], [0.417, 7.71, 20.326], [4.632, 9.817, 16.57], [5.276, 4.471, 16.657], [6.667, 4.153, 23.972], [3.824, 9.422, 21.953], [0.837, 2.011, 16.13], [8.973, 2.058, 19.365], [3.859, 4.159, 23.919], [5.237, 7.656, 22.443], [7.819, 5.904, 23.541], [8.174, 7.378, 19.596], [1.422, 7.66, 23.962], [9.075, 2.408, 21.96], [5.231, 0.658, 22.442], [6.826, 2.918, 16.189], [8.487, 9.253, 14.73], [8.789, 9.677, 18.854], [10.481, 0.66, 22.444], [4.82, 2.043, 16.579], [6.822, 5.797, 19.748], [4.448, 8.079, 18.548], [6.672, 7.655, 23.968], [5.034, 0.708, 18.128], [7.199, 9.178, 20.087], [7.819, 9.409, 23.538], [1.793, 2.508, 19.778], [3.559, 2.107, 18.787], [1.13, 0.696, 20.297], [2.569, 5.907, 23.538], [6.346, 9.407, 22.153], [2.568, 2.409, 23.547], [9.107, 4.159, 23.916], [7.154, 0.742, 16.289], [1.415, 0.657, 23.971], [6.198, 0.646, 20.354], [3.578, 9.934, 19.082], [8.4, 7.297, 16.627], [0.727, 2.717, 18.12], [9.106, 0.657, 23.917], [8.806, 2.942, 16.924], [6.604, 2.148, 18.308], [7.176, 2.572, 20.2], [6.664, 0.658, 23.968], [0.061, 5.901, 18.424], [3.857, 0.66, 23.915], [1.418, 4.161, 23.973], [10.484, 7.66, 22.44], [6.752, 6.086, 16.464], [1.533, 5.932, 19.82], [10.483, 4.157, 22.448], [0.572, 4.118, 20.336], [9.074, 5.91, 21.956], [9.111, 7.661, 23.909], [3.826, 5.905, 21.956], [2.568, 9.412, 23.537], [3.824, 2.412, 21.961], [5.231, 4.154, 22.447], [2.895, 8.825, 14.602], [6.348, 5.903, 22.157], [9.461, 4.008, 18.569], [5.702, 7.692, 20.383], [6.111, 9.398, 18.46], [0.328, 8.092, 15.95], [8.638, 0.88, 17.71], [8.539, 5.991, 13.049], [4.724, 8.948, 14.97], [7.723, 2.307, 14.419], [2.464, 3.446, 16.167], [7.376, 4.669, 15.206], [5.641, 7.391, 15.31], [9.173, 3.998, 13.925], [9.668, 7.833, 18.174], [2.92, 7.454, 19.757], [7.631, 0.266, 14.339], [9.874, 3.87, 11.97], [5.646, 6.504, 18.171], [1.879, 9.031, 16.311], [0.956, 9.062, 18.204], [2.069, 0.406, 16.199], [9.439, 7.239, 14.587], [8.267, 4.328, 20.191], [5.842, 10.187, 14.056], [10.046, 5.418, 15.011], [10.21, 7.965, 12.954], [5.727, 4.105, 20.321], [0.067, 2.702, 14.524], [7.718, 5.06, 17.988], [3.764, 3.586, 17.374]]}, "structure_after_r2SCAN": {"cell_angstrom": [10.5, 10.5, 29.0], "elements": "O O O O Si O Si O O O O O Si O O Si Si Si O Si Si O O O Si O Si O O Si O O O Si O O O O O Si Si O O Si O O O O O Si Si O O O O O O Si Si O Si O O O Si Si O O Si O O Si O Hf Hf O O O O O O O O O O O O Hf O O Hf Hf O O O Hf Hf O O Hf O Hf Hf O Hf Hf Hf Hf O O Hf O Hf O O O O O O O O O O Hf O O O O Hf Hf Hf Hf O O O O Hf O Hf O O Hf O O O Zr O Nb O O O O Zr Zr O Nb O O Nb O O Zr O O O O O O O Nb", "tags": "01001111001000010100011011110001001000001110110010001011111100011010110121211222221112211222122211121112112111222212111121112122211212222221211111111111111111111111111111", "positions_angstrom": [[7.958, 3.794, 7.387], [6.107, 8.385, 9.742], [5.118, 6.359, 5.087], [9.864, 5.05, 5.836], [2.957, 9.609, 9.268], [0.681, 3.203, 9.534], [3.395, 4.37, 10.658], [7.216, 7.816, 12.01], [9.252, 0.925, 7.538], [0.346, 1.408, 5.405], [4.615, 3.576, 11.36], [6.62, 9.999, 7.401], [1.799, 3.466, 8.349], [5.679, 4.941, 7.176], [5.818, 0.955, 5.228], [0.78, 8.111, 11.699], [1.825, 1.175, 6.083], [6.007, 8.647, 11.343], [1.164, 7.209, 6.294], [4.845, 2.131, 5.778], [5.746, 4.946, 5.543], [6.382, 3.63, 9.427], [6.873, 2.337, 11.596], [1.703, 10.051, 6.088], [0.711, 3.286, 11.174], [3.246, 8.484, 10.336], [7.833, 6.325, 11.681], [6.77, 5.095, 11.508], [5.318, 7.782, 7.416], [0.31, 5.913, 6.868], [3.46, 8.271, 5.742], [2.042, 4.176, 11.509], [8.858, 8.914, 8.567], [5.643, 9.071, 8.35], [4.748, 7.963, 12.212], [2.117, 8.838, 8.167], [7.311, 4.863, 5.078], [4.976, 3.59, 5.027], [1.847, 2.175, 7.371], [2.095, 8.552, 6.568], [9.473, 7.486, 9.214], [1.16, 9.678, 11.817], [5.969, 10.265, 11.438], [9.296, 1.217, 5.909], [7.751, 0.614, 9.735], [3.184, 3.832, 9.126], [4.357, 10.012, 8.668], [9.771, 6.56, 7.893], [8.545, 6.584, 10.226], [6.4, 3.652, 7.86], [5.002, 7.804, 5.816], [8.697, 2.614, 5.333], [0.274, 7.797, 10.169], [8.28, 0.032, 5.359], [10.248, 0.23, 9.856], [8.266, 0.292, 12.407], [3.841, 5.934, 10.675], [9.005, 0.03, 8.867], [7.236, 0.794, 11.256], [2.066, 7.194, 12.144], [6.719, 10.214, 5.764], [3.318, 1.574, 5.505], [5.481, 2.404, 7.289], [0.973, 1.764, 11.689], [1.0, 0.429, 10.825], [8.514, 4.124, 5.89], [2.306, 0.439, 9.858], [6.064, 8.851, 5.139], [6.187, 3.681, 11.003], [3.305, 7.501, 17.031], [1.253, 4.799, 7.6], [3.468, 7.323, 11.385], [6.72, 2.137, 22.102], [2.082, 9.029, 19.902], [8.185, 2.135, 23.494], [10.221, 0.311, 16.368], [3.005, 4.279, 18.791], [1.467, 5.638, 22.105], [1.468, 9.142, 22.102], [1.47, 2.14, 22.112], [9.443, 9.15, 21.904], [4.231, 7.391, 23.861], [0.694, 7.437, 20.277], [4.833, 9.509, 16.481], [5.491, 4.223, 16.632], [7.037, 3.883, 23.924], [4.194, 9.152, 21.905], [1.062, 1.758, 16.019], [9.192, 1.804, 19.288], [4.23, 3.889, 23.871], [5.607, 7.386, 22.395], [8.19, 5.634, 23.493], [8.436, 7.118, 19.528], [1.792, 7.39, 23.914], [9.446, 2.138, 21.912], [5.601, 0.388, 22.394], [7.009, 2.676, 16.151], [8.706, 9.088, 14.675], [9.021, 9.413, 18.753], [10.851, 0.39, 22.396], [5.007, 1.785, 16.481], [7.076, 5.546, 19.688], [4.675, 7.811, 18.491], [7.043, 7.385, 23.92], [5.232, 0.426, 17.999], [7.453, 8.921, 19.998], [8.19, 9.139, 23.491], [2.007, 2.244, 19.661], [3.762, 1.827, 18.682], [1.37, 0.429, 20.234], [2.94, 5.638, 23.491], [6.717, 9.137, 22.105], [2.938, 2.139, 23.499], [9.477, 3.889, 23.868], [7.325, 0.49, 16.246], [1.786, 0.387, 23.923], [6.483, 0.372, 20.323], [3.793, 9.668, 18.987], [8.599, 7.084, 16.552], [0.935, 2.446, 18.016], [9.477, 0.387, 23.869], [8.983, 2.697, 16.878], [6.784, 1.874, 18.248], [7.404, 2.304, 20.113], [7.034, 0.388, 23.92], [0.302, 5.641, 18.358], [4.228, 0.39, 23.867], [1.789, 3.891, 23.926], [10.855, 7.39, 22.392], [6.964, 5.854, 16.406], [1.775, 5.663, 19.744], [10.854, 3.887, 22.4], [0.828, 3.85, 20.274], [9.444, 5.64, 21.908], [9.482, 7.391, 23.861], [4.197, 5.635, 21.908], [2.939, 9.142, 23.489], [4.195, 2.142, 21.913], [5.602, 3.884, 22.399], [3.098, 8.52, 14.549], [6.718, 5.633, 22.109], [9.68, 3.762, 18.501], [5.988, 7.426, 20.326], [6.333, 9.145, 18.398], [0.546, 7.864, 15.869], [8.844, 0.63, 17.623], [8.533, 5.904, 13.084], [4.932, 8.655, 14.859], [7.897, 2.078, 14.392], [2.673, 3.198, 16.06], [7.575, 4.42, 15.182], [5.868, 7.111, 15.209], [9.316, 3.834, 13.911], [9.891, 7.572, 18.088], [3.178, 7.183, 19.72], [7.805, 0.071, 14.275], [9.919, 3.826, 11.948], [5.882, 6.254, 18.114], [2.11, 8.76, 16.257], [1.176, 8.795, 18.141], [2.286, 0.137, 16.103], [9.605, 7.084, 14.509], [8.511, 4.07, 20.136], [6.027, 9.938, 14.011], [10.24, 5.261, 14.905], [10.214, 7.84, 12.824], [5.992, 3.852, 20.267], [0.21, 2.513, 14.482], [7.966, 4.839, 17.93], [3.966, 3.32, 17.277]]}, "run_times": ["melt and quench of 2 cells with the learned potential PET-MAD, 64 runs (170 atoms): 2,002 to 7,638 s each on 4 vCPUs (AMD EPYC, Intel Xeon).", "r²SCAN relaxation, 128 runs (170 atoms): 120 to 1,322 s each on 16 vCPUs (AMD EPYC, Intel Xeon).", "HSE06 single point, 4 runs (170 atoms): 693 to 792 s each on 16 vCPUs (AMD EPYC)."]}